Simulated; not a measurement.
{"formula": "MgTiPd14", "space_group": "P4/mmm", "property": "Bader charges", "method": {"name": "r²SCAN, with Bader's analysis of the density", "program": "our DFT code", "known_error": "In our tests on over 100 crystals, our DFT code's and VASP's mean charges of an element differed by 0.01 e in the median, and by about 0.3 e at most, in perchlorates, where our DFT code's match a calculation with all the electrons."}, "notes": ["Sites are numbered by element in the order of the structure's list, and are given only where an element's atoms differ by 0.05 e or more.", "A Bader charge is not an oxidation state: in a salt it's usually smaller, and in an alloy it also counts how the atoms share the space.", "Our own script averages the atoms' charges, and gives any maximum of the density on a bond between two like atoms of a non-metal or metalloid to those atoms.", "Electrons between the atoms, as in an electride, count as an atom's unless the density has a maximum there."], "values": {"mean_charges_e": {"Mg": 1.62, "Ti": 1.62, "Pd": -0.23}, "charges_of_unlike_sites_e": {"Pd1": -0.05, "Pd2": 0.0, "Pd3": -0.06, "Pd4": -0.44, "Pd5": -0.27}, "mean_basin_volumes_Å3": {"Mg": 5.2, "Ti": 9.4, "Pd": 16.0}}, "structure": {"cell": {"a": 5.538, "c": 7.794}, "sites": [["Mg", "1a", 0, 0, 0], ["Ti", "1c", 0.5, 0.5, 0], ["Pd", "1b", 0, 0, 0.5], ["Pd", "1d", 0.5, 0.5, 0.5], ["Pd", "2e", 0, 0.5, 0.5], ["Pd", "2f", 0, 0.5, 0], ["Pd", "8r", 0.2529, 0.2529, 0.245]], "relaxed_in": "r²SCAN", "starting_structure": "a calculated one from the Alexandria database"}, "ground_state": {"method": "r²SCAN", "program": "our DFT code", "energy_above_hull_meV_per_atom": 23, "magnetic_order": "none"}, "run_times": {"this_property": ["Our DFT code, r²SCAN single point with Bader charges (16 atoms, 864 k-points): 37 s on 16 vCPUs (Intel Xeon)."]}}